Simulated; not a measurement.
{"title": "H* + H* → H₂(g), at the two atoms of one dimer (Ge–H and Ge–H) on Ge(001)-2×1", "sort": "recombinative desorption", "process": "epitaxy on Ge from the vapour, or its doping, pretreatment or contamination", "equation": "H* + H* → H₂(g)", "surface": "Ge(001)-2×1: rows of dimers, eight to a cell. It is clean but for the reacting site. The site is the two atoms of one dimer (Ge and Ge), which each bear H. In the equation, * marks a group on the surface.", "series": [{"series": "recombinative desorption, as the crystal changes (reaction: H* + H* → H₂(g); face: (001)-2×1; cover of the other sites: none; site: the two atoms of one dimer)", "what_changes": "the crystal", "here": "Ge, at the two atoms of one dimer (Ge–H and Ge–H)"}, {"series": "recombinative desorption, as the reaction changes (crystal: Ge; face: (001)-2×1; cover of the other sites: none; site: the two atoms of one dimer)", "what_changes": "the reaction", "here": "H* + H* → H₂(g), at the two atoms of one dimer (Ge–H and Ge–H)"}, {"series": "recombinative desorption, as the crystal changes (reaction: H* + H* → H₂(g); face: (001)-2×1; cover of the other sites: none; strain: that of growth on Ge; at the two atoms of one dimer (Ge–H and Ge–H))", "what_changes": "the crystal", "here": "Ge"}, {"series": "recombinative desorption, as the face changes (reaction: H* + H* → H₂(g); crystal: Ge; cover of the other sites: none)", "what_changes": "the face", "here": "(001)-2×1, at the two atoms of one dimer (Ge–H and Ge–H)"}, {"series": "recombinative desorption, as the cover of the other sites changes (reaction: H* + H* → H₂(g); crystal: Ge; face: (001)-2×1; at the two atoms of one dimer (Ge–H and Ge–H))", "what_changes": "the cover of the other sites", "here": "none"}, {"series": "recombinative desorption, as the site changes (reaction: H* + H* → H₂(g); crystal: Ge; face: (001)-2×1; cover of the other sites: none)", "what_changes": "the site", "here": "at the two atoms of one dimer (Ge–H and Ge–H)"}, {"series": "recombinative desorption, as the site's atoms change (reaction: H* + H* → H₂(g); crystal: Ge; face: (001)-2×1; cover of the other sites: none; site: the two atoms of one dimer)", "what_changes": "the site's atoms", "here": "at the two atoms of one dimer (Ge–H and Ge–H)"}, {"series": "recombinative desorption, as the strain changes (reaction: H* + H* → H₂(g); crystal: Ge; face: (001)-2×1; cover of the other sites: none; at the two atoms of one dimer (Ge–H and Ge–H))", "what_changes": "the strain", "here": "none"}, {"series": "recombinative desorption, as the top layers change (reaction: H* + H* → H₂(g); crystal: Ge; face: (001)-2×1; cover of the other sites: none; site: the two atoms of one dimer)", "what_changes": "the top layers", "here": "the crystal's own, at the two atoms of one dimer (Ge–H and Ge–H)"}], "method": {"slab": "The slab has 7 atomic layers, and was built at the bulk's r²SCAN+rVV10 lattice constants. Its lowest two layers are held, as is the underside's ending of H. The top's reconstruction and cover were chosen, and weren't tested against others. For this record DFT relaxed all but the 64 held atoms of the slab's 146 (Ge₁₁₂H₃₄), in a periodic cell of 16.00 by 16.00 Å at 90° (2.56 nm²) that is 22.5 Å high.", "dft": "Plane-wave PAW DFT in our DFT code, with a cutoff of 510 eV (around which the plane waves fade out), the single k-point (0.25, 0.25), Gaussian smearing of 0.02 eV and a dipole correction. Each gas is one molecule in a box, at the same cutoff. Structures were converged on r²SCAN+rVV10's own forces, to 0.03 eV/Å unless a doubt says otherwise, by our optimiser, in which a learned potential only chooses the next point. Each energy is then a single point with a search for lower electronic states, magnetic ones included. The values in HSE06-D3(BJ), rev-vdW-DF2 and RPBE are such single points on r²SCAN+rVV10's structures, and not those methods' own minima or saddles. RPBE has no dispersion term, so can put a state that dispersion binds, as it does a large adsorbed molecule, far too high.", "search": "Paths were searched with the potential PET-MAD (PET-MAD-S 1.6, learned from r²SCAN without spin), with D3(BJ) added. From 3 choices of reacting atoms it relaxed 190 poses with the bonds half made, tried to climb from 3 of them to saddles, and drove the bonds from 20 other starts, and found 23 paths, repeats included. One of the lowest paths was then tried in DFT. Each saddle has a negative curvature in DFT, and was followed down on both sides. A lower path, or another reaction altogether, may exist.", "zero_point_terms": "They are harmonic, from the vibrations of 8 atoms at and around the reacting bonds, with all the others held. Each is for r²SCAN+rVV10's own states, and needn't suit a method whose value is between others.", "warnings": "The optimiser's points go through the program's interface for dynamics, which can warn of a trajectory's energy whenever the search jumps to an unrelated structure. A real change of electronic state at a given structure shows against its single point, and is then listed as a doubt."}, "known_errors": ["This sort of step missed our check against measurements. Against 6 measured barriers to the desorption of H₂ from Si, Ge and diamond, and of HCl and HBr from Ge, with zero-point terms added and the lowest of our mechanisms for each, r²SCAN+rVV10 was off by 0.33 eV on average (15% of their mean size), and too high in 4. On the same structures the error was 0.34 eV (15%) in HSE06-D3(BJ), 0.43 eV (19%) in rev-vdW-DF2, 0.49 eV (21%) in RPBE. Of 8 differences over 0.3 eV between those cases, r²SCAN+rVV10 had the right sign in 8, and was off by 0.63 eV (39%) on average. Most of the references rest on desorption peaks with an assumed prefactor, and are uncertain by about 15%. The largest misses, on diamond, are each for one mechanism. ", "In 94 random steps of this kind, a second search with two to four times the tries found a path more than 0.1 eV lower, or one with no barrier, in 6, where barriers averaged 1.0 eV. Six slower ones hadn't ended, and neither search can find a mechanism that wasn't among its routes.", "On our structures, mostly of non-metals, VASP's single points repeated 133 of r²SCAN+rVV10's barriers to 0.008 eV on average (1% of their mean size), and 159 reaction energies to 0.012 eV (1%). A finer k-mesh moved such values by under 0.01 eV on average (under 1%), and by 0.17 eV at most.", "Energies are electronic ones, extrapolated to no smearing, with no zero-point, thermal or entropy terms and no spin–orbit coupling. They hold for this slab and coverage, and the slab's size wasn't varied for this case."], "doubts": ["Some of these results are doubtful; see the notes after them."], "reacting_bonds": {"site_and_mechanism": "the two groups join and leave", "bonds_to_form": ["H145–H146"], "bonds_to_break": ["Ge11–H145", "Ge12–H146"], "pairs_that_the_search_drew_together": ["Ge11–H146"]}, "outcome": "One saddle was found on the path.", "values": [{"quantity": "barrier", "definition": "The energy of the saddle less that of the surface before the step. The path itself starts 0.79 eV above the latter, and no barrier between those two was calculated.", "eV": {"r²SCAN+rVV10": 1.97, "HSE06-D3(BJ)": 1.98, "rev-vdW-DF2": 1.7, "RPBE": 1.74}, "agreement": "The slab's 3 methods with dispersion span 0.28 eV, or 14% of r²SCAN+rVV10's value.", "zero_point_term_to_add_eV": {"r²SCAN+rVV10": -0.11}}, {"quantity": "reverse barrier", "definition": "The energy of the saddle less that of the path's end.", "eV": {"r²SCAN+rVV10": 0.8, "HSE06-D3(BJ)": 0.88, "rev-vdW-DF2": 0.94, "RPBE": 1.03}, "agreement": "The slab's 3 methods with dispersion span 0.14 eV, or 17% of r²SCAN+rVV10's value.", "zero_point_term_to_add_eV": {"r²SCAN+rVV10": -0.03}}, {"quantity": "reaction energy", "definition": "The energy of the products apart less that of the surface before the step. It's negative where the step releases energy. The surface after is the lowest of 3 relaxed forms.", "eV": {"r²SCAN+rVV10": 1.23, "HSE06-D3(BJ)": 1.2, "rev-vdW-DF2": 0.82, "RPBE": 0.68}, "agreement": "The slab's 3 methods with dispersion agree on the sign, and span 0.41 eV, or 33% of r²SCAN+rVV10's value. RPBE, without dispersion, has the same sign as r²SCAN+rVV10.", "zero_point_term_to_add_eV": {"r²SCAN+rVV10": -0.13}}, {"quantity": "reaction energy before anything leaves", "definition": "The energy of the path's end less that of the surface before the step.", "eV": {"r²SCAN+rVV10": 1.17, "HSE06-D3(BJ)": 1.1, "rev-vdW-DF2": 0.76, "RPBE": 0.71}, "agreement": "The slab's 3 methods with dispersion agree on the sign, and span 0.41 eV, or 35% of r²SCAN+rVV10's value. RPBE, without dispersion, has the same sign as r²SCAN+rVV10.", "zero_point_term_to_add_eV": {"r²SCAN+rVV10": -0.09}}, {"quantity": "desorption energy of what leaves", "definition": "The energy of the products apart less that of the path's end. It includes the surface's relaxation afterwards, and no barrier to it was searched for.", "eV": {"r²SCAN+rVV10": 0.06, "HSE06-D3(BJ)": 0.1, "rev-vdW-DF2": 0.06, "RPBE": -0.03}, "agreement": "The slab's 3 methods with dispersion agree on the sign, and span 0.04 eV.", "zero_point_term_to_add_eV": {"r²SCAN+rVV10": -0.05}}], "rate_constants": {"about": "log₁₀ of rates in s⁻¹ over one saddle at one site, by harmonic transition-state theory. Each takes its method's energies, and r²SCAN+rVV10's quantum vibrations of the atoms that the zero-point terms cover, with those under 50 cm⁻¹ raised to that. The spread is that of the methods with dispersion. It isn't the whole error, since tunnelling, other paths, anharmonic motion and the other atoms' entropy are left out. None is given where a barrier is too low for the theory, or from a molecule that the method binds by under 3kT. They haven't been checked against measurements, and aren't rates of growth or etching.", "tables": [{"of": "From the surface before the step over the saddle.", "rates": [{"celsius": 300, "log10_per_second": {"r²SCAN+rVV10": -2.9, "HSE06-D3(BJ)": -3.0, "rev-vdW-DF2": -0.5, "RPBE": -0.9}, "spread_in_decades": 2.5}, {"celsius": 400, "log10_per_second": {"r²SCAN+rVV10": -0.4, "HSE06-D3(BJ)": -0.5, "rev-vdW-DF2": 1.6, "RPBE": 1.3}, "spread_in_decades": 2.1}, {"celsius": 500, "log10_per_second": {"r²SCAN+rVV10": 1.4, "HSE06-D3(BJ)": 1.3, "rev-vdW-DF2": 3.2, "RPBE": 2.9}, "spread_in_decades": 1.9}]}]}, "states": {"about": "All of these are r²SCAN+rVV10's, unless a key names another method. An atom's number is its place in the cell, and a bonded neighbour is any atom within about 1.3 times the sum of the covalent radii, which at a saddle can be a mere contact. Energies count from the surface before the step, with any arriving gas far away. An imaginary wavenumber is from DFT's curvature along a direction that the optimiser's model gave, so its size is a lower limit. Stiff vibrations are the harmonic ones above 1300 cm⁻¹, of the atoms around the reacting bonds alone. Bader's charges are left out where their basins were doubtful, and on a slab with covalent bonds between like atoms, where their signs can mislead. Löwdin's are on another scale, and are too positive by the electrons that their orbitals miss, as their mean shows. A slab's gap and edges are those of the whole thin slab at its k-points, surface states and underside included, so they aren't the material's own. Those points omit Γ, so they can overstate even the slab's gap, and serve only to compare states. Where a molecule has no bound empty level, its LUMO is a state of its box. The dipole is the whole cell's, and is positive where its positive end is on top.", "in_order": [{"state": "the surface before the step", "is": "a minimum", "energy_eV": 0.0, "lengths_Å": {"H145–H146": 3.55, "Ge11–H145": 1.54, "Ge12–H146": 1.54, "Ge11–H146": 3.28}, "stiff_vibrations_per_cm": [2045, 2057], "bonded_neighbours_Å": {"Ge11": "H145 1.54, Ge23 2.46, Ge27 2.46, Ge12 2.49", "Ge12": "H146 1.54, Ge28 2.46, Ge24 2.46, Ge11 2.49", "H145": "Ge11 1.54", "H146": "Ge12 1.54"}, "loewdin_charges_e": {"Ge11": 0.12, "Ge12": 0.09, "H145": -0.01, "H146": -0.02, "mean of all atoms": 0.03}, "gap_eV": {"r²SCAN+rVV10": 0.75, "HSE06-D3(BJ)": 1.1}, "band_edges_from_the_vacuum_eV": {"r²SCAN+rVV10": {"highest_filled": -5.12, "lowest_empty": -4.37}, "HSE06-D3(BJ)": {"highest_filled": -5.22, "lowest_empty": -4.12}}, "dipole_e_Å": -0.08}, {"state": "the path's start", "is": "a minimum", "energy_eV": 0.79, "lengths_Å": {"H145–H146": 2.4, "Ge11–H145": 1.78, "Ge12–H146": 1.54, "Ge11–H146": 4.06}, "other_bonds_since_the_reactants": "Ge12–H145 formed, and Ge11–Ge12 parted"}, {"state": "the saddle", "is": "a saddle", "energy_eV": 1.97, "lengths_Å": {"H145–H146": 1.1, "Ge11–H145": 1.96, "Ge12–H146": 1.69, "Ge11–H146": 3.01}, "angles_deg": {"Ge11–H145–H146": 159, "Ge12–H146–H145": 77}, "imaginary_wavenumber_per_cm": 1165, "stiff_vibrations_per_cm": [1634], "bonded_neighbours_Å": {"Ge11": "H145 1.96, Ge23 2.51, Ge27 2.51, Ge12 2.71", "Ge12": "H146 1.69, H145 1.79, Ge28 2.47, Ge24 2.47, Ge11 2.71", "H145": "Ge12 1.79, Ge11 1.96", "H146": "Ge12 1.69"}, "loewdin_charges_e": {"Ge11": -0.12, "Ge12": 0.12, "H145": 0.13, "H146": 0.03, "mean of all atoms": 0.03}, "gap_eV": {"r²SCAN+rVV10": 0.78, "HSE06-D3(BJ)": 1.13}, "dipole_e_Å": -0.07}, {"state": "the path's end", "is": "a minimum", "energy_eV": 1.17, "lengths_Å": {"H145–H146": 0.75, "Ge11–H145": 3.83, "Ge12–H146": 2.96, "Ge11–H146": 4.32}, "stiff_vibrations_per_cm": [4360], "bonded_neighbours_Å": {"Ge11": "Ge23 2.53, Ge27 2.53, Ge12 2.54", "Ge12": "Ge24 2.44, Ge28 2.44, Ge11 2.54", "H145": "H146 0.75", "H146": "H145 0.75"}, "loewdin_charges_e": {"Ge11": -0.09, "Ge12": 0.21, "H145": 0.04, "H146": 0.04, "mean of all atoms": 0.03}, "gap_eV": {"r²SCAN+rVV10": 0.73, "HSE06-D3(BJ)": 1.08}, "dipole_e_Å": -0.07}, {"state": "the surface after the step", "is": "a minimum", "bonded_neighbours_Å": {"Ge11": "Ge23 2.53, Ge27 2.53, Ge12 2.53", "Ge12": "Ge24 2.44, Ge28 2.44, Ge11 2.53"}, "loewdin_charges_e": {"Ge11": -0.09, "Ge12": 0.2, "mean of all atoms": 0.03}, "gap_eV": {"r²SCAN+rVV10": 0.72, "HSE06-D3(BJ)": 1.07}, "band_edges_from_the_vacuum_eV": {"r²SCAN+rVV10": {"highest_filled": -5.14, "lowest_empty": -4.41}, "HSE06-D3(BJ)": {"highest_filled": -5.23, "lowest_empty": -4.15}}, "dipole_e_Å": -0.1}, {"state": "the leaving gas", "is": "a molecule of H₂", "lengths_Å": {"H145–H146": 0.74}, "stiff_vibrations_per_cm": [4431], "bonded_neighbours_Å": {"H145": "H146 0.74", "H146": "H145 0.74"}, "loewdin_charges_e": {"H145": 0.04, "H146": 0.04, "mean of all atoms": 0.04}, "homo_lumo_gap_eV": {"r²SCAN+rVV10": 10.91, "HSE06-D3(BJ)": 11.49}}]}, "structures": {"about": "Positions in Å of the reacting groups and the atoms that hold them, with the vacuum along +z. The slab is periodic in its plane, so two bonded atoms may be printed a cell apart. The minima and saddles are r²SCAN+rVV10's.", "the path's start": "Ge11 8.31 8.00 15.77; Ge12 11.72 8.00 15.26; Ge23 8.09 6.11 14.10; Ge24 11.92 5.86 14.10; Ge27 8.09 9.89 14.10; Ge28 11.92 10.14 14.10; H145 10.09 8.00 15.68; H146 12.26 8.00 16.71", "the saddle": "Ge11 8.62 8.00 15.67; Ge12 11.25 8.00 15.00; Ge23 8.12 6.10 14.11; Ge24 11.89 5.80 14.09; Ge27 8.12 9.90 14.11; Ge28 11.89 10.20 14.09; H145 10.37 8.00 16.56; H146 11.46 8.00 16.68", "the path's end": "Ge11 8.62 8.00 15.75; Ge12 11.02 8.00 14.92; Ge23 8.09 6.13 14.13; Ge24 11.92 5.87 14.12; Ge27 8.09 9.87 14.12; Ge28 11.91 10.13 14.12; H145 11.92 8.06 17.70; H146 12.61 8.06 17.41"}, "notes_on_the_results": {"doubts": ["As relaxed, the path's start differs from the surface as it was built and described: it has lost 1 Ge–Ge bond.", "The path's start lies 0.79 eV above the surface before the step. No path up to it was converged, so a higher saddle may lie there.", "By the path's start, Ge11–Ge12 parted too. The equation doesn't show that, and the energies include it."]}, "run_times": ["relaxations with the learned potential PET-MAD and D3(BJ) (146 atoms): 31 s on 8 vCPUs (AMD EPYC).", "r²SCAN+rVV10 relaxation in our DFT code, with the learned potential PET-MAD choosing the steps, 6 runs (144 to 146 atoms): 72 to 121 s each on 16 vCPUs (AMD EPYC, Intel Xeon).", "r²SCAN+rVV10 single point in our DFT code, with a search for lower electronic states, 10 runs (144 to 146 atoms): 169 to 2,376 s each on 16 vCPUs (AMD EPYC, Intel Xeon).", "search for the step's paths with the learned potential PET-MAD and D3(BJ) (146 atoms): 1,227 s on 16 vCPUs (AMD EPYC).", "r²SCAN+rVV10 search for saddles and their ends in our DFT code, with the learned potential PET-MAD choosing the steps (146 atoms): 1,445 s on 16 vCPUs (Intel Xeon).", "r²SCAN+rVV10 relaxation of a molecule in our DFT code, with the learned potential PET-MAD choosing the steps (2 atoms): 23 s on 8 vCPUs (Intel Xeon).", "r²SCAN+rVV10 single point of a molecule in our DFT code, with a search for lower electronic states (2 atoms): 31 s on 8 vCPUs (Intel Xeon).", "rev-vdW-DF2 single point of a molecule in our DFT code, with a search for lower electronic states (2 atoms): 8 s on 8 vCPUs (AMD EPYC).", "RPBE single point of a molecule in our DFT code, with a search for lower electronic states (2 atoms): 10 s on 8 vCPUs (Intel Xeon).", "HSE06-D3(BJ) single point of a molecule in our DFT code, with a search for lower electronic states (2 atoms): 8 s on 8 vCPUs (AMD EPYC).", "rev-vdW-DF2 single point in our DFT code, with a search for lower electronic states (146 atoms): 115 s on 16 vCPUs (AMD EPYC).", "RPBE single point in our DFT code, with a search for lower electronic states (146 atoms): 108 s on 16 vCPUs (AMD EPYC).", "HSE06-D3(BJ) single point in our DFT code, with a search for lower electronic states (146 atoms): 33 s on one H200.", "rev-vdW-DF2 single points on 3 structures in our DFT code, with a search for lower electronic states (146 atoms): 484 s on 16 vCPUs (AMD EPYC).", "RPBE single points on 3 structures in our DFT code, with a search for lower electronic states (146 atoms): 393 s on 16 vCPUs (AMD EPYC).", "a run of our DFT code that needed more memory (144 atoms): 624 s on 16 vCPUs (AMD EPYC).", "HSE06-D3(BJ) single points on 3 structures in our DFT code, with a search for lower electronic states (146 atoms): 3,781 s on 32 vCPUs (Intel Xeon).", "r²SCAN+rVV10 force constants by finite differences in our DFT code, 4 runs (144 to 146 atoms): 789 to 4,350 s each on 16 vCPUs (AMD EPYC, Intel Xeon).", "r²SCAN+rVV10 force constants by finite differences in our DFT code (2 atoms): 18 s on 8 vCPUs (AMD EPYC)."]}